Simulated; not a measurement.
{"formula": "PtVO4", "space_group": "I4_1md", "property": "dielectric response", "method": {"name": "r²SCAN finite displacements for the vibrations and the Born charges, by forces and Berry phases, and HSE06 perturbation theory for the electronic permittivity, at 0 K, in its magnetic order and averaged over that order's domains", "program": "dft", "known_error": "In our tests of this method on magnetic insulators in which HSE06 gave a value, most of them with a U, the electronic permittivity was typically 5% from the measured one (12 crystals, whose mean errors reached 10%), and the static one typically 7% (15, many measured at room temperature, whose mean errors reached 21%)."}, "notes": ["Perturbation theory here doesn't take r²SCAN with spin, so the electronic permittivity is HSE06's, on the same structure.", "The indices and the reflectance, at normal incidence, hold well below the gap and above the vibrations, and the polarisability is by Clausius and Mossotti's relation. A single permittivity is a mean over directions, and the single index and the reflectance follow from the mean electronic permittivity. The principal indices are listed lowest first, and the birefringence is their spread.", "Tensors have x along a and y in the plane of a and b, and a Born tensor is that of the atom at its site's listed position, with a row for each direction of the field. An element's sites are numbered in the structure's order.", "The listed frequencies are harmonic, at Γ and transverse, with each degenerate set given once. Stability away from Γ wasn't calculated.", "The static permittivity is for a cell that keeps its shape, so it leaves out any part from a piezoelectric strain.", "The values leave out spin–orbit coupling.", "The remaining notes are on the crystal's structure and ground state.", "r²SCAN can choose the wrong magnetic order, or give one to a crystal that really has none."], "caution": "Some of these results are doubtful; see the notes after them.", "values": {"static_permittivity": 25.5, "electronic_permittivity": 8.09, "ionic_permittivity": 17.4, "refractive_index": 2.84, "principal_refractive_indices": [2.769, 2.769, 2.989], "birefringence": 0.22, "reflectance_below_the_gap": 0.23, "electronic_polarisability_Å3_per_formula_unit": 10.4, "static_permittivity_tensor": [[29.7, 0, 0], [0, 29.7, 0], [0, 0, 17.1]], "electronic_permittivity_tensor": [[7.67, 0, 0], [0, 7.67, 0], [0, 0, 8.93]], "born_charges_e": [{"site": "Pt", "mean": 2.69, "tensor": [[1.85, 0, 0], [0, 3.22, 0], [0, 0, 3.01]]}, {"site": "V", "mean": 6.28, "tensor": [[4.47, 0, 0], [0, 8.19, 0], [0, 0, 6.19]]}, {"site": "O1", "mean": -2.74, "tensor": [[-0.88, 0, 0], [0, -4.51, -0.59], [0, -0.26, -2.84]]}, {"site": "O2", "mean": -1.74, "tensor": [[-0.77, 0, 0], [0, -2.71, 0.3], [0, 0.08, -1.76]]}], "infrared_active_frequencies_cm-1": [173, 203, 258, 327, 348, 360, 418, 495, 552, 605, 611, 672, 675, 753], "permittivity_that_each_adds": [0.83, 7.33, 2.96, 0.08, 1.33, 0.7, 1.31, 0.8, 0.01, 0.72, 0.66, 0.03, 0.63, 0.01], "other_optical_frequencies_cm-1": [140, 177, 303, 319, 362, 391, 579, 631, 711, 765], "highest_polar_longitudinal_frequency_cm-1": 771}, "structure": {"cell": {"a": 6.37, "c": 6.118}, "sites": [["Pt", "4a", 0, 0, 0], ["V", "4a", 0, 0, 0.4966], ["O", "8b", 0, 0.3026, 0.5043], ["O", "8b", 0, 0.3102, 0.9894]], "relaxed_in": "r²SCAN", "starting_structure": "a calculated one from the Open Quantum Materials Database"}, "ground_state": {"method": "r²SCAN", "program": "dft", "energy_above_hull_meV_per_atom": 37, "magnetic_order": "antiferromagnetic"}, "notes_on_the_results": {"notes": ["Of the 17.4 that the ions add to the mean permittivity, 7.33 comes from the vibration at 203 cm⁻¹ (kinetic energy 68% V and 25% Pt) and 2.96 from that at 258 cm⁻¹ (69% O and 30% Pt). The lowest vibration that adds 0.1 or more is at 173 cm⁻¹ (55% Pt, 24% O and 21% V), and adds 0.83. The polar vibrations' mean frequency, weighted by what each adds and taken over inverse squares, is 248 cm⁻¹.", "The lowest optical vibration's kinetic energy is 100% O, and the highest one's 99% O.", "Where the gap without exact exchange is narrow or closed, as it is here, HSE06's electronic permittivity can be far off.", "For comparison, the crystal was relaxed again and calculated wholly in PBEsol, with a U of 2.4 eV on V. Its volume there is 0.5% smaller. Its gap on the k-mesh is then 0.69 eV. That gives a mean electronic permittivity of 12.33 and a static one of 25.3, with the lowest vibration at 134 cm⁻¹. That relaxation, and any run in PBEsol with phonons or Berry phases, count in this record's times, but not in its values.", "The remaining notes are on the crystal's structure and ground state.", "Without a U, the gap in r²SCAN of a compound with moments on an open d shell can be several times too narrow."]}, "run_times": {"this_property": ["r²SCAN finite-difference Γ-point phonons with their ground state (24 atoms, 144 k-points, spin-polarised): 19 min on 16 vCPUs (AMD EPYC).", "r²SCAN single point with Berry-phase polarisation, 45 runs (24 atoms, 245 k-points, spin-polarised): 31 to 93 s each on 16 vCPUs (AMD EPYC), summing to 48 min.", "HSE06 single point (24 atoms, 32 k-points, spin-polarised): 70 s on 16 vCPUs (AMD EPYC).", "HSE06 DFPT permittivity and Born charges with their ground state (24 atoms, 32 k-points, further k-points of its own for the field's response, spin-polarised): 12 min on 32 vCPUs (AMD EPYC).", "PBEsol+U single point, 4 runs (24 atoms, spin-polarised): from 15 s (30 k-points, light settings) to 20 s (48 k-points) on 4 vCPUs (AMD EPYC), summing to 69 s.", "PBEsol+U single point, 2 runs (24 atoms, spin-polarised): 26 s (144 k-points) and 33 s (240 k-points) on 16 vCPUs (AMD EPYC).", "PBEsol+U search for the lowest filling of the orbitals, 2 runs (24 atoms, 16 k-points, spin-polarised, light settings): 16 to 26 s each on 4 vCPUs (AMD EPYC).", "PBEsol+U relaxation (24 atoms, 96 k-points, spin-polarised, 6 steps): 29 s on 16 vCPUs (AMD EPYC).", "PBEsol+U single point with band energies, 3 runs (24 atoms, 144 k-points, spin-polarised): from 26 s (bands at 15 k-points) to 58 s (bands at 146 k-points) on 16 vCPUs (AMD EPYC), summing to 1.9 min.", "PBEsol+U DFPT Γ-point phonons, permittivity and Born charges with their ground state (24 atoms, 96 k-points, further k-points of its own for the field's response, spin-polarised): 7.5 min on 16 vCPUs (AMD EPYC).", "Together these used 28 vCPU-hours."]}}